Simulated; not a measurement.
{"formula": "Ca5PdAg4", "space_group": "P4/mmm", "property": "relaxed structure and formation energy", "method": {"name": "r²SCAN", "program": "dft", "known_error": "On alloys and other crystals with few anions or none in our tests, it missed measured formation enthalpies by 0.05 eV per atom and volumes by 1.5% on average. Its competing phases and elements may have used any of our builds. Put on one zero, their energies agreed within 0.13 meV per atom in nine of ten, but about one magnetic run in fifty ended in another state."}, "notes": ["A learned potential took the relaxation's first steps, and DFT finished it. No distortion of lower symmetry was looked for, except any that an order of spins or orbitals brings, so the crystal may be unstable against one.", "The hull is built from a list of measured and predicted phases of these elements, in the same method. Most of those were relaxed by a learned potential and then loosely by DFT, which in a few left the potential's cell as it was.", "In our tests the cohesive energies of 22 transition metals missed by 0.4 eV per atom on average, and a compound carries its elements' errors in proportion.", "The states at the Fermi level are averaged over about 0.1 eV.", "A label such as Ca1 counts that element's sites, in the structure's order.", "The formation energy is relative to fcc Ca, fcc Pd (ferromagnetic in r²SCAN, unlike the real metal; the moments lower that metal by about 10 meV per Pd atom) and fcc Ag.", "Our list of phases has no other structure of this formula, so none was compared."], "structure": {"cell": {"a": 3.642, "c": 18.279}, "sites": [["Ca", "1a", 0, 0, 0], ["Ca", "2g", 0, 0, 0.2037], ["Ca", "2g", 0, 0, 0.4082], ["Pd", "1d", 0.5, 0.5, 0.5], ["Ag", "2h", 0.5, 0.5, 0.1015], ["Ag", "2h", 0.5, 0.5, 0.3062]], "relaxed_in": "r²SCAN", "before_relaxation": {"source": "a calculated one from the Alexandria database", "space_group": "P4/mmm", "cell": {"a": 3.678, "c": 18.406}, "sites": [["Ca", "1a", 0, 0, 0], ["Ca", "2g", 0, 0, 0.203], ["Ca", "2g", 0, 0, 0.4081], ["Pd", "1d", 0.5, 0.5, 0.5], ["Ag", "2h", 0.5, 0.5, 0.1016], ["Ag", "2h", 0.5, 0.5, 0.3053]]}}, "values": {"formation_energy_eV_per_atom": -0.357, "energy_above_hull_meV_per_atom": 30, "cohesive_energy_eV_per_atom": 2.96, "band_gap_eV": 0.0, "states_at_fermi_level_per_eV_per_atom": 0.62, "unenhanced_sommerfeld_coefficient_mJ_per_K2_per_mol_of_atoms": 1.46, "density_g_per_cm3": 5.06, "volume_Å3_per_atom": 24.25, "magnetic_order": "none", "dimensions_of_bonding": 3, "is_polar": false, "nearest_neighbours_Å": {"Ca–Pd": 3.07, "Ca–Ag": 3.17}, "neighbours": {"Ca1": "8 Ag at 3.17 Å and 6 Ca (4 at 3.64 and 2 at 3.72 Å)", "Ca2": "8 Ag at 3.18 Å and 6 Ca (4 at 3.64, 1 at 3.72 and 1 at 3.74 Å)", "Ca3": "4 Pd at 3.07 Å, 4 Ag at 3.18 Å and 6 Ca (1 at 3.35, 4 at 3.64 and 1 at 3.74 Å)", "Pd": "8 Ca at 3.07 Å and 2 Ag at 3.54 Å", "Ag1": "8 Ca (4 at 3.17 and 4 at 3.18 Å) and 6 Ag (4 at 3.64, 1 at 3.71 and 1 at 3.74 Å)", "Ag2": "8 Ca at 3.18 Å, 1 Pd at 3.54 Å and 5 Ag (4 at 3.64 and 1 at 3.74 Å)"}, "shortest_distances_of_other_pairs_Å": {"Pd–Pd": 3.64}, "lowest_mixture_of_other_formulas": [{"formula": "CaAg", "space_group": "Pnma", "share_of_atoms": 0.6, "formation_energy_eV_per_atom": -0.308, "structure_is_by_analogy": true}, {"formula": "Ca2PdAg", "space_group": "P2_1/m", "share_of_atoms": 0.4, "formation_energy_eV_per_atom": -0.508, "structure_is_from": "Alexandria"}], "energy_above_that_mixture_meV_per_atom": 30}, "notes_on_the_results": {"notes": ["The CaAg in the mixture lies 2 meV per atom below a measured form, which is in space group Cmcm (COD 1509163).", "No lower state came from starting with parallel or opposed spins."]}, "run_times": {"relaxation_and_ground_state": ["The learned potential PET-MAD, first guess at the structure, which DFT may not use (10 atoms): 15 s on 4 vCPUs (AMD EPYC).", "r²SCAN single point, 9 runs (10 atoms): from 11 s (128 k-points, light settings) to 30 s (128 k-points, spin-polarised, light settings) on 4 vCPUs (Intel Xeon), summing to 3.0 min.", "r²SCAN single point, 4 runs (20 atoms, spin-polarised, light settings): from 15 s (81 k-points) to 31 s (98 k-points) on 16 vCPUs (Intel Xeon), summing to 91 s.", "r²SCAN relaxation (10 atoms, 162 k-points, 4 steps): 12 s on 16 vCPUs (Intel Xeon).", "r²SCAN single point with band energies (10 atoms, 256 k-points, bands at 124 k-points): 26 s on 16 vCPUs (Intel Xeon).", "Together these used 47 vCPU-minutes."]}}